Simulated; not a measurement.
{"title": "A matched pair for the selective deposition of Ru: Ru(EtCp)₂, with BuSH as the inhibitor, on Ru(0001) and on hydroxylated Si₃N₄", "precursor": "Ru(EtCp)₂ [bis(ethylcyclopentadienyl)ruthenium]", "inhibitor": "BuSH [butanethiol]", "co-reactant": "H₂ [hydrogen]", "series": ["Selective deposition: Ru(EtCp)₂ [bis(ethylcyclopentadienyl)ruthenium], after each inhibitor, on two surfaces. The first is bare Ru(0001), and the second is β-Si₃N₄(0001) with 6.0 OH and 6.0 NH per nm²", "Selective deposition: Ru(EtCp)₂ [bis(ethylcyclopentadienyl)ruthenium], after BuSH [butanethiol], on two surfaces. The first is bare Ru(0001), and the second is each member in turn"], "method": "Plane-wave PAW DFT, on periodic slabs. Learned potentials quenched any glass and proposed the poses and paths, and r²SCAN+rVV10 refined the lowest, so it gives the structures, bond lengths and charges. The other functionals' energies are single points on those structures, with hybrids only where the slab has a gap. A lower pose or path may exist, and only a few sorts of first reaction were searched. On a layer those were up to three sorts at what is left of the surface, and one attack on the inhibitor.", "known_errors": "Such calculations failed our test of whether they predict a measured selectivity. A kinetic rule, which we fixed beforehand, turned their energies into a call of growth on one surface, on the other, or with no selectivity. It was right for 22 of 50 published cases (44%), where always saying “no selectivity” is right for 25. Of the 25 selective cases it got 6 and had 3 backwards, and it called 9 of the other 25 selective. Where all the functionals agreed it was right for 19 of 38. On 24 further cases it got 11, as does that same guess. This tests the slabs, the energies and that rule together, and says nothing of any one energy's accuracy. The simpler comparisons of rates that are given here weren't tested themselves, and neither they nor the methods' agreement should be read as a forecast of whether or where a film grows. Each surface is one small, ideal patch, which is taken to stay as it is. A rate is that of the most reactive site that was found, however scarce, so a face with few such sites can seem as reactive as one with many. Steps, grain boundaries, dirt, later reactions, the precursor's decomposition in the gas and the growth of nuclei are left out, so a ratio of first steps' rates isn't a film's selectivity. This method's transition states missed our check against measurements: r²SCAN+rVV10 put 18 of 19, mostly of small molecules on silicon and metals, lower against the gas than experiments do, and was off by 0.38 eV on average (76% of their mean size, or 3.7 decades in a rate at 250 °C), and rev-vdW-DF2 by 0.30 eV (59%). A second check judged r²SCAN+rVV10's mean errors by pass marks that we fixed beforehand. Its measurements are mostly of small molecules, and its desorptions mostly of weakly bound ones, near 200 K. The 55 free-energy barriers to desorption from metals were 22% off, mostly too high, which passes, but is no better than guessing one value for all (rev-vdW-DF2 was 30% off, mostly too low, and misses). Without Au and Ag r²SCAN+rVV10's error is 32%, which would miss. The 31 on bare oxides and graphite were 18% off, which passes (rev-vdW-DF2 was 29% off, and misses). The 20 prefactors of desorption were 1.5 decades off, mostly too high, which only just passes, but is no better than guessing one value for all. The 16 free-energy barriers to a first reaction on metals were 26% off, mostly too low, which misses (rev-vdW-DF2 was 26% off, mostly too low, and misses). The 14 free-energy barriers to a layer's decomposition on metals were 51% off, mostly too high, which misses, and is no better than guessing one value for all (rev-vdW-DF2 was 50% off, and misses). The worst was four times too high, in a perfect layer that left its fragments no free site, and 3 more layers gave no value. The 10 chances that a precursor reacts at a collision were 4.2 decades off, too high in 8, which misses, and is no better than guessing one value for all (rev-vdW-DF2 was 4.0 decades off, too high in 8, and misses). About half of those references are our estimates from the dose that saturates a face, whereas the calculation is for its best site. The 12 chances that H₂ or CH₄ reacts at a collision with a metal were 1.6 decades off, too high in 12, which passes (rev-vdW-DF2 was 1.0 decades off, too high in 10, and passes). The 43 full layers' densities were 27% off, which misses. On metals the outcome was right for 42 of 43 molecules that react on heating, and 18 of 27 that leave whole, which misses. Another 5 of its slowest cases hadn't ended. No rate was checked for a precursor of Mo, Ru or Hf, on a native oxide, or for any precursor on a layer. The hydroxylated Si₃N₄ slab isn't in its lowest form. The values here count from the slab as it was prepared, unless they say otherwise.", "definitions": "Energies are electronic ones, in eV, with no zero-point term. A binding energy, a top and a reaction energy count from the surface and the molecule apart, and are negative where they lie lower. A reaction's top is its highest saddle, or what stands in for one, and its products may lie higher still. Its barrier is that top above the whole molecule's bound state, as it's given. No barrier was searched between that state and the gas or a path's start, so the desorption barrier is taken as the binding's size. A reaction's values are those of the site where its path was followed, and its product may lie lower at another. A table of the fastest reaction's rates takes each method's own fastest at each temperature. But on a layer each reaction's way in from the gas was followed too, and gives the top where it's the harder step. A layer's loss counts from the intact layer, with any co-reactant apart. It's that of one of the better-held molecules, so a weaker one may go sooner, and the last ones later. A method that has no value for it is given r²SCAN+rVV10's in the fates. Those and the uptakes are a freshly dosed layer's, before any co-reactant. A star marks what is bound to the surface, and ·H a molecule or ligand that has taken up a hydrogen.", "rates": {"about": "Rates are by transition-state theory, from each named method's energies on r²SCAN+rVV10's structures, with a value for each temperature. The spread is the range of the methods' logarithms. rev-vdW-DF2 and optB88-vdW are close kin, so their agreement shows little. Gases are ideal, with their translation, rigid rotation, symmetry number and spin. Calculated vibrations are r²SCAN+rVV10's harmonic ones, of the whole molecule and of the surface's light atoms that it engages. A small imaginary one counts as real, and any under 50 cm⁻¹ is raised to that. Estimated vibrations come from a rule of ours, which turns a gas's rigid motions into soft vibrations and is fitted to calculated ones, so their prefactors are only typical ones. On 919 calculated states, most of them outside that fit, it misses the free energy's thermal part by 12% on average (about 13-fold in a rate at 280 °C), and by far more with bulky ligands, so it's shifted to match a like calculated state where there is one. For a bulky precursor that is bonded or reacting on an insulator's layer, that shift instead comes from fits of ours to how tightly its structure is held, made on about 4,000 calculated states. With each face left out in turn, they miss those states' thermal part by 5% on average (about threefold in a rate at 250 °C). They're less sure in the most crowded states, and at a top that is no saddle. On a conductor's layer the same fits are used, and are less sure, since they were made on insulators. They're corrected there by half of their mean miss on the clean face, for that precursor or else for others. Every site is taken to cover 0.2 nm², to match the calculated one, to ignore its neighbours and to trap each molecule that strikes it while it's empty. Desorption follows from that by detailed balance. “At once” marks a constant over kT/h, about 10¹³ s⁻¹, where this theory fails and no spread is given. A reaction's rate is how fast an unreacted site is converted for good, if that were its only reaction. A product can fall back until its by-product leaves, or until a further step uses it up, which is assumed to take a second. Only the time that a site spends unreacted is counted, so a rate can exceed that step's. A layer's group that leaves as a molecule counts as lost only once it's in the gas. An H atom that splits off an arriving molecule on a metal is assumed not to return. The rate includes the wait for a molecule, so it can't exceed the collisions, and methods that all reach that limit may still differ on the barrier. Tunnelling, other conformers and a weakly bound molecule's free gliding are left out, so the spread isn't the whole error. These are single steps on an ideal face, and not rates of growth.", "celsius": [150, 250, 350], "pressures_Pa": {"precursor": 10, "inhibitor": 100, "co-reactant": 100}}, "surfaces": {"Ru(0001)": {"is": "bare Ru(0001)", "work_function_eV": {"r²SCAN+rVV10": 5.15}}, "hydroxylated Si₃N₄": {"is": "β-Si₃N₄(0001) with 6.0 OH and 6.0 NH per nm²", "note": "The crystal's own narrow channels run straight through the slab, to its held back. Its lowest empty level lies at its back.", "slab's_band_edges_from_the_vacuum_eV": {"r²SCAN+rVV10": {"highest_filled": -6.61, "lowest_empty": -1.92}, "HSE06-D3(BJ)": {"highest_filled": -7.25, "lowest_empty": -2.17}}}}, "precursor_on_the_clean_surfaces": {"Ru(0001)": {"cell": "1.01 nm², 64 atoms before the gas, 3×3 k-points and 510 eV", "doubts": ["Some of these results are doubtful; see the notes after them."], "whole_molecule": {"shortest_distances_Å": {"its Ru to the face's Ru": 2.56, "its C to the face's Ru": 2.14}, "its_most_stretched_bond": "Ru–C, by 114%", "bader_charge_of_the_bound_molecule_e": -0.38, "binding_energy_eV": {"r²SCAN+rVV10": -3.15, "rev-vdW-DF2": -2.7, "optB88-vdW": -2.62, "spread": "0.53 eV (17%)"}, "vibrations": "calculated", "desorption": {"log10_prefactor_per_second_at_250_C": 18.1, "log10_rate_constant_per_second": {"r²SCAN+rVV10": [-20.3, -13.0, -8.0], "rev-vdW-DF2": [-15.0, -8.6, -4.3], "optB88-vdW": [-14.0, -7.9, -3.7], "spread": [6.3, 5.1, 4.3]}}}, "fastest_reaction_by_r²SCAN+rVV10_at_250_C": {"equation": "Ru(EtCp)₂ → C₁₄H₁₇Ru* + H*, by C–H scission", "doubts": ["Its top is the highest structure on the lowest way through all that DFT's search calculated, and may be no true saddle.", "Some of these results are doubtful; see the notes after them."], "sort": "scission of one of its C–H bonds", "lengths_at_its_top_Å": {"C–H, parting": 1.44}, "bader_charge_of_the_gas's_atoms_at_its_end_e": -0.59, "reaction_energy_eV": {"r²SCAN+rVV10": -3.94, "rev-vdW-DF2": -3.44, "optB88-vdW": -3.31, "spread": "0.63 eV (16%)"}, "vibrations": "calculated", "log10_prefactor_per_second_at_250_C": 13.0, "notes_on_the_results": {"doubts": ["An approximate top stands in for its transition state, so its rate is rough.", "On its path the molecule comes near its periodic image, so the values include that contact."]}}, "other_reactions": [{"equation": "Ru(EtCp)₂ → Ru(EtCp)* + EtCp*", "no_result": "DFT followed it, but its top, its product or its rate was unsound, so its values are left out. As calculated it wasn't clearly faster than those that are given, though it might be."}], "notes_on_the_results": {"doubts": ["The bound molecule comes within 2.3 Å of its periodic image, so its energy includes that contact.", "The bound molecule has a bond far longer than in the gas (Ru–C, by 114%), so it's only loosely called whole. Its binding, and the barriers that count from it, are those of a molecule that has already opened or partly come apart."]}}}, "inhibitor_on_the_clean_surfaces": {"Ru(0001)": {"cell": "1.01 nm², 64 atoms before the gas, 3×3 k-points and 510 eV", "whole_molecule": {"shortest_distances_Å": {"its S to the face's Ru": 2.3}, "bader_charge_of_the_bound_molecule_e": -0.01, "binding_energy_eV": {"r²SCAN+rVV10": -2.08, "rev-vdW-DF2": -1.77, "optB88-vdW": -1.71, "spread": "0.37 eV (18%)"}, "vibrations": "calculated", "desorption": {"log10_prefactor_per_second_at_250_C": 18.3, "log10_rate_constant_per_second": {"r²SCAN+rVV10": [-5.8, -1.2, 1.9], "rev-vdW-DF2": [-2.1, 1.8, 4.5], "optB88-vdW": [-1.4, 2.4, 4.9], "spread": [4.4, 3.6, 3.0]}}}, "fastest_reaction_by_r²SCAN+rVV10_at_250_C": {"equation": "BuSH → SBu* + H*, by S–H scission", "sort": "scission of its S–H bond", "lengths_at_its_top_Å": {"S–H, parting": 1.4}, "bader_charge_of_the_gas's_atoms_at_its_end_e": -0.54, "reaction_energy_eV": {"r²SCAN+rVV10": -3.55, "rev-vdW-DF2": -3.14, "optB88-vdW": -3.02, "spread": "0.53 eV (15%)"}, "vibrations": "calculated", "log10_prefactor_per_second_at_250_C": 12.3}, "other_reactions": [{"equation": "BuSH → C₄H₉S* + H*, by C–H scission", "doubts": ["Some of these results are doubtful; see the notes after them."], "r²SCAN+rVV10": {"reaction_energy_eV": -2.51}, "notes_on_the_results": {"doubts": ["Its reaction energy is that of a lower form of the product, to which no way was calculated."]}}]}, "hydroxylated Si₃N₄": {"cell": "1.50 nm², 150 atoms before the gas, 1×1 k-points and 540 eV", "whole_molecule": {"shortest_distances_Å": {"its S to the face's H": 2.36}, "bader_charge_of_the_bound_molecule_e": 0.05, "binding_energy_eV": {"r²SCAN+rVV10": -0.62, "rev-vdW-DF2": -0.54, "optB88-vdW": -0.71, "HSE06-D3(BJ)": -0.64, "ωB97M-V": -0.65, "spread": "0.17 eV (27%)"}, "vibrations": "calculated", "desorption": {"log10_prefactor_per_second_at_250_C": 17.0, "log10_rate_constant_per_second": {"r²SCAN+rVV10": [11.0, 12.1, 12.9], "rev-vdW-DF2": [11.9, 12.9, "at once"], "optB88-vdW": [9.9, 11.2, 12.2], "HSE06-D3(BJ)": [10.7, 11.9, 12.7], "ωB97M-V": [10.6, 11.9, 12.7], "spread": [2.0, 1.7, null]}}}, "fastest_reaction_by_r²SCAN+rVV10_at_250_C": {"equation": "OH* + BuSH → SBu* + H₂O", "sort": "condensation of its S–H with the face's O–H group", "lengths_at_its_top_Å": {"S–H, parting": 1.95, "Si–O, parting": 1.85, "H–O, forming": 1.02, "Si–S, forming": 2.78}, "reaction_energy_with_the_by_product_in_the_gas_eV": {"r²SCAN+rVV10": 0.8, "rev-vdW-DF2": 0.76, "optB88-vdW": 0.66, "HSE06-D3(BJ)": 0.6, "ωB97M-V": 0.73, "spread": "0.20 eV (25%)"}, "the_same_with_the_product_settled_to_a_lower_form_which_the_rates_do_not_use_eV": {"r²SCAN+rVV10": 0.4, "rev-vdW-DF2": 0.33, "optB88-vdW": 0.26, "HSE06-D3(BJ)": 0.19, "ωB97M-V": 0.34, "spread": "0.21 eV (53%)"}, "desorption_barrier_of_the_by_product_eV": {"r²SCAN+rVV10": 0.49, "rev-vdW-DF2": 0.44, "optB88-vdW": 0.48, "HSE06-D3(BJ)": 0.43, "ωB97M-V": 0.43, "spread": "0.06 eV (12%)"}, "vibrations": "calculated", "log10_prefactor_per_second_at_250_C": 11.1}, "other_reactions": [{"equation": "BuSH → SBu* + H*, by S–H scission, opening one of the face's Si–N bonds", "doubts": ["Some of these results are doubtful; see the notes after them."], "r²SCAN+rVV10": {"reaction_energy_eV": 1.03}, "notes_on_the_results": {"doubts": ["At 250 °C its product mostly falls back.", "A stretch of its way has no located saddle, and a higher one may lie there.", "One of its bonds parts where no saddle was located, so its saddle is that of another stage.", "A path with a saddle 0.13 eV lower was passed over, for its poorer product or its other stages."]}}]}}, "inhibitor_layers": {"Ru(0001)": {"form": "a layer of C₄H₉S from BuSH, held by S–Ru bonds (BuSH → C₄H₉S* + ½ H₂)", "molecules_in_the_cell": 9, "molecules_per_nm2": 5.7, "height_Å": 7.7, "bonds_to_the_face": {"S–Ru": {"for_each_molecule": 2.8, "mean_Å": 2.37}}, "share_of_the_face_hidden_from_above": 0.99, "widest_opening_from_above_Å": 0.2, "widest_opening_with_one_missing_Å": 2.3, "energy_of_adding_the_first_eV": {"r²SCAN+rVV10": -2.93, "rev-vdW-DF2": -2.64, "optB88-vdW": -2.6, "spread": "0.33 eV (11%)"}, "loss_by_heat": {"equation": "C₄H₉S* → C₄H₉* + S*", "doubts": ["Some of these results are doubtful; see the notes after them."], "reaction_energy_eV": {"r²SCAN+rVV10": 0.16, "rev-vdW-DF2": 0.11, "optB88-vdW": 0.09, "spread": "0.07 eV (44%)"}, "vibrations": "calculated and estimated", "log10_rate_of_crossing_its_top_per_molecule_per_second": {"r²SCAN+rVV10": [4.7, 6.3, 7.4], "rev-vdW-DF2": [5.4, 6.8, 7.8], "optB88-vdW": [5.0, 6.5, 7.6], "spread": [0.7, 0.5, 0.4]}, "notes_on_the_results": {"doubts": ["By r²SCAN+rVV10 at 250 °C its product mostly falls back, so its rate of crossing is an upper limit on its decomposing by this path.", "In C₄H₉S* → C₄H₉* + S* nothing was followed to the gas. Its products were reached by no joined path, and may still lie far above their lowest places. So the molecule may decompose nearly as fast as it crosses that top.", "Its reaction energy is that of a lower form of the product, to which no way was calculated.", "The layer is crowded, in that its weakest molecule gains 1.0 eV less than a lone one in r²SCAN+rVV10. Any one molecule's loss can relieve that, so a fast loss may only thin the layer.", "Some states of C₄H₉S* → C₄H₈ + SH* were found at another of the layer's molecules than its first path, so the atoms that are listed for those may be a bystander's."]}}, "loss_by_H₂": {"equation": "C₄H₉S* + H₂ → BuSH + H*", "doubts": ["Some of these results are doubtful; see the notes after them."], "note": "In r²SCAN+rVV10 its top is crossed far faster than this, and the rate is set by the escape of what leaves.", "reaction_energy_with_the_by_product_adsorbed_eV": {"r²SCAN+rVV10": 0.46, "rev-vdW-DF2": 0.58, "optB88-vdW": 0.65, "spread": "0.19 eV (41%)"}, "reaction_energy_with_the_by_product_in_the_gas_eV": {"r²SCAN+rVV10": 1.57, "rev-vdW-DF2": 1.49, "optB88-vdW": 1.74, "spread": "0.25 eV (16%)"}, "vibrations": "calculated", "log10_rate_per_molecule_per_second": {"r²SCAN+rVV10": [-9.5, -5.2, -2.9], "rev-vdW-DF2": [-7.8, -4.5, -2.4], "optB88-vdW": [-10.8, -6.9, -4.3], "spread": [3.0, 2.4, 1.9]}, "notes_on_the_results": {"doubts": ["Another proposed path, which might be lower, came to nothing in DFT.", "A stretch of its way has no located saddle, and a higher one may lie there.", "Its saddle is very loose, or another motion's.", "This is of H₂'s binding. No bound state of the whole molecule was found.", "The layer is crowded, in that its weakest molecule gains 1.0 eV less than a lone one in r²SCAN+rVV10. Any one molecule's loss can relieve that, so a fast loss may only thin the layer."]}}}, "hydroxylated Si₃N₄": {"no_layer": "No layer was built, since by r²SCAN+rVV10 the whole molecule leaves within a second even at 100 °C, and no reaction that was found would leave a lasting product within an hour at 1 kPa and up to 400 °C."}}, "precursor_on_a_full_layer": {"Ru(0001)": {"note": "These take the layer as given, though r²SCAN+rVV10 doesn't show it to stay at 150 or 250 or 350 °C.", "not_searched": ["The clean face's reaction Ru(EtCp)₂ → Ru(EtCp)* + EtCp* wasn't searched here."], "whole_molecule": {"shortest_distances_Å": {"its H to an inhibitor's H": 2.16}, "height_of_its_Ru_above_the_undisturbed_layer's_highest_heavy_atom_Å": 3.6, "bader_charge_of_the_bound_molecule_e": 0.01, "binding_energy_eV": {"r²SCAN+rVV10": -0.57, "rev-vdW-DF2": -0.49, "optB88-vdW": -0.75, "spread": "0.26 eV (46%)"}, "vibrations": "estimated", "desorption": {"log10_rate_constant_per_second": {"r²SCAN+rVV10": [12.7, "at once", "at once"], "rev-vdW-DF2": ["at once", "at once", "at once"], "optB88-vdW": [10.7, 12.1, 13.1]}}}}}, "comparison": {"about": "These are calculated steps on ideal slabs, and no forecast of whether or where a film grows, even where the methods agree. A rule that we built on such steps called 22 of 50 published cases of selective deposition rightly (44%), where always saying “no selectivity” gets 25. What follows comes from the same states as the rates above. The precursor's uptake is how often an empty site gains it for at least a second. Where the bound molecule stays that long, every collision is assumed to count, less any that a calculated saddle before that state turns back. Otherwise it's the collisions times the chance of its likeliest reaction that leaves its central atom there. It has a range where a product can fall back or carry that atom off, or where the whole molecule, if it ignored its neighbours, would fill most sites but leaves within a second, as the further step that uses that state up takes a second or no time. Where r²SCAN+rVV10 has a by-product leave within that second, its calculated exit is the further step, and gives no range. By our own criterion the inhibitor stays where a lone molecule takes the layer's form within 100 s at 100 Pa, and then can't return to the gas within a second. A form that loses an H to a metal, or an acidic one to a bare metallic nitride's N or a metal's adsorbed O (whose hop to the metal is assumed), stays instead unless it's over 0.2 eV uphill in free energy, with that H adsorbed or gone as H₂ at 0.1 Pa, and always where we lack the H's energy. The layer is then taken to be complete, unless heat removes one of its molecules, or takes one over the top of a scission on a metal (other than a β hydrogen's), within a second, which may only thin it, and the precursor then has no rate. Nor has it where a form that wouldn't last crosses such a top, or loses one of two fragments other than H, sooner than it returns to the gas. Otherwise, where no form stays the surface is taken to be clean, though a few molecules may still break there, and where only another form does, whose layer wasn't calculated, the precursor has no rate. A layer is full by our own cut-off on what a further molecule gains, and a missing molecule's site is as it was before the inhibitor came. Further bonds, cross-links and reactions of a molecule's leftover ligands are left out, and only a few sorts of loss were searched. A form that has given off a by-product is assumed not to return, though on a hydroxylated oxide it might, by taking a neighbouring OH's proton.", "the_inhibitor's_fate": {"Ru(0001)": {"r²SCAN+rVV10": ["thins or decomposes", "thins or decomposes", "thins or decomposes"], "rev-vdW-DF2": ["thins or decomposes", "thins or decomposes", "thins or decomposes"], "optB88-vdW": ["thins or decomposes", "thins or decomposes", "thins or decomposes"]}, "hydroxylated Si₃N₄": {"r²SCAN+rVV10": ["reacts too slowly to stay", "reacts too slowly to stay", "reacts too slowly to stay"], "rev-vdW-DF2": ["reacts too slowly to stay", "reacts too slowly to stay", "reacts too slowly to stay"], "optB88-vdW": ["reacts too slowly to stay", "reacts too slowly to stay", "reacts too slowly to stay"], "HSE06-D3(BJ)": ["reacts too slowly to stay", "reacts too slowly to stay", "reacts too slowly to stay"], "ωB97M-V": ["reacts too slowly to stay", "reacts too slowly to stay", "reacts too slowly to stay"]}}, "log10_of_the_precursor's_uptake_on_Ru(0001)_over_that_on_hydroxylated Si₃N₄": {"without the inhibitor": {"r²SCAN+rVV10": [23.1, 18.5, 15.3], "rev-vdW-DF2": [22.0, 17.6, 14.6], "optB88-vdW": [19.1, 15.2, 12.5], "spread": [4.0, 3.3, 2.8]}}, "at_250_C": {"the inhibitor": "By r²SCAN+rVV10, on Ru(0001) the inhibitor thins or decomposes, and on hydroxylated Si₃N₄ it reacts too slowly to stay. On Ru(0001) heat breaks up a better-held molecule of the layer in very roughly 10^-6 s (C₄H₉S* → C₄H₉* + S*, +0.2 eV), though its fragments may rejoin. What that leaves can differ from the calculated gap.", "without the inhibitor": "By r²SCAN+rVV10, on Ru(0001) the precursor binds by 3.2 eV and stays, and is assumed to be taken up at every collision, which is an upper limit, as any barrier on its way in is left out. On Ru(0001) its bound state already has a bond far longer than in the gas, and so is partly reacted. On hydroxylated Si₃N₄ the precursor is taken up by reacting (O–H* + Ru(EtCp)₂ → O–Ru(EtCp)* + EtCpH), at under 10^-10 s⁻¹. On hydroxylated Si₃N₄ that reaction may have an easier way than the one that is given, so the rate may be too low. Its calculated uptake is at least tenfold faster on Ru(0001) by all 3 methods."}}}